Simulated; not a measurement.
{"formula": "TaB2", "space_group": "P6/mmm", "property": "relaxed structure and ground state", "method": {"name": "r²SCAN0", "program": "dft", "in_general": "The crystal is relaxed with density functional theory in a plane-wave PAW code, using r²SCAN0, a hybrid of r²SCAN with a quarter of exact exchange, with spin. DFT starts from a learned potential's guess (PET-MAD or PET-OMat) where that lies near the starting structure, and from the starting structure too where the guess goes far. A few collinear magnetic orders are tried wherever a moment survives, and the relaxation keeps the starting symmetry unless such an order lowers it. All this is at 0 K, for perfectly ordered crystals, without zero-point energy, spin–orbit coupling, a Hubbard U or long-range dispersion forces. Here r²SCAN relaxes each crystal first and searches its magnetic orders. r²SCAN0 then relaxes it again on a coarser k-mesh, and its energy is corrected to the usual mesh by the change that r²SCAN shows between the two. In HSE06, where we tested it, that leaves an error of about 2 meV per atom in an insulator, and up to 20 in a metal. Where both functionals give a crystal no moments and a gap of over 0.15 eV, and r²SCAN shows that the coarser mesh displaces its structure, that is corrected in the same way."}, "notes": ["r²SCAN0 began from r²SCAN's result, and ran on a coarser k-mesh. Its energy is corrected to the usual mesh by the change that r²SCAN shows between the two, which in a metal leaves it uncertain by 5 to 20 meV per atom."], "values": {"volume_Å3_per_atom": 9.0, "density_g_per_cm3": 12.46, "formation_energy_eV_per_atom": -0.739, "band_gap_eV": 0.0, "magnetic_order": "none"}, "structure": {"cell": {"a": 3.089, "c": 3.268}, "sites": [["Ta", "1a", 0, 0, 0], ["B", "2d", "1/3", "2/3", 0.5]], "relaxed_in": "r²SCAN0", "starting_structure": "a measured one from the Crystallography Open Database", "before_relaxation": {"space_group": "P6/mmm", "cell": {"a": 3.098, "c": 3.24}, "sites": [["Ta", "1a", 0, 0, 0], ["B", "2d", "1/3", "2/3", 0.5]]}}, "measured": ["Measured at an unlisted temperature: a = 3.098 Å and c = 3.240 Å (Rieger et al., Monatshefte für Chemie - Chemical Monthly, 1965; COD 1510838). The relaxed volume is 0.3% larger."], "notes_on_the_results": {"notes": ["Relaxed TaB₂: space group P6/mmm, 3 atoms in the primitive cell, 9.00 Å³ per atom, 12.46 g/cm³", "Neighbours: Ta has 12 B at 2.42 Å and 8 Ta (6 at 3.09 and 2 at 3.27 Å). B has 3 B at 1.78 Å and 6 Ta at 2.42 Å.", "Formation energy: −0.739 eV per atom, from bcc Ta (space group Im-3m) and α-rhombohedral B (space group R-3m).", "Magnetism: no moments. No lower state with moments came from a search in r²SCAN, or from a start with high spins in r²SCAN0.", "r²SCAN had relaxed the crystal to 9.11 Å³ per atom.", "Band gap (r²SCAN0): none, so it is a metal."]}, "run_times": {"this_calculation": ["r²SCAN single point, 6 runs (3 atoms): from 1 s (1,584 k-points, light settings) to 6 s (448 k-points, spin-polarised) on 4 vCPUs, summing to 19 s.", "r²SCAN relaxation, 2 runs (3 atoms): 10 s (1,584 k-points, 4 steps) and 12 s (8,820 k-points, 5 steps) on 4 vCPUs (AMD EPYC).", "r²SCAN0 single point, 3 runs (3 atoms, 10×10×10 k-mesh): from 20 s to 33 s (spin-polarised) on 16 vCPUs (AMD EPYC), summing to 86 s.", "r²SCAN0 relaxation (3 atoms, 10×10×10 k-mesh, 5 steps): 63 s on 16 vCPUs (Intel Xeon).", "Together these used 42 vCPU-minutes."]}}